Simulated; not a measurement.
{"subject": "Ge with S on 3.12% of the Ge sites (1.4×10²¹ cm⁻³)", "series": ["Dopants on 3.12% of the Ge sites of Ge (1.4×10²¹ cm⁻³)", "S in Ge"], "host": {"name": "Ge", "space_group": "Fd-3m", "conventional_vectors_ang": {"a": [5.676, 0.0, 0.0], "b": [0.0, 5.676, 0.0], "c": [0.0, 0.0, 5.676]}, "about": "Its lattice was relaxed beforehand in our DFT code, with r²SCAN. Its conduction edge is taken at L, whose valleys hold nearly all of its electrons, though at this lattice most of these methods put the valley at Γ a little lower.", "conduction_edge_at": "L", "valence_edge_at": "Γ"}, "cell": {"about": "One neutral dopant in a periodic cell with the undoped lattice, so the dopants form an ordered array, all of them substitutional, with no pairs, clusters or compensating defects. It doesn't show whether so much can be dissolved, or how much of it would be active in a real sample. In particular, one neutral dopant can't form a negative DX centre by taking another's electron.", "formula": "Ge31S", "nearest_dopants_apart_ang": 9.8, "vectors_ang": [[-5.676, 5.676, 5.676], [5.676, -5.676, 5.676], [5.676, 5.676, -5.676]]}, "structure": {"method": "r²SCAN in VASP 6.6.1 (our patched build), on a k-mesh of 3×3×3, through Γ, with our own optimiser. PBEsol first relaxed 6 starts with no symmetry in a cell of 64 atoms: the dopant on its site, with its neighbours moved out or in, with a bond broken in either of two ways, and shaken. r²SCAN then relaxed the lowest few there, each with the symmetry that it nearly had, and the best once more with no symmetry and a bond stretched. The lowest, and up to three others that might be lower at this concentration, were then relaxed in this cell. A form with less symmetry is taken only if it's lower by about 0.03 eV. In r²SCAN, a dopant whose valence differs from the replaced atom's began with a moment, and unless one is given lost it, or was lower without it. A hybrid's own relaxation, which wasn't run, might trap a carrier that this leaves free.", "known_error": "The search can miss a lower form for a dopant with two or more spare electrons. ", "site": "Ge site, beside 4 Ge", "point_group": "-43m", "keeps_the_site's_symmetry": true, "dopant's_move_ang": 0.0, "bonds_ang": ["Ge 2.533", "Ge 2.533", "Ge 2.533", "Ge 2.533"], "the_replaced_atom's_bonds_ang": ["Ge 2.458", "Ge 2.458", "Ge 2.458", "Ge 2.458"], "atoms_near_the_dopant_ang": ["S 0.000 0.000 0.000", "Ge -1.462 1.462 1.463", "Ge -1.463 -1.463 -1.462", "Ge 1.463 -1.463 1.463", "Ge 1.462 1.462 -1.462", "Ge -0.017 -2.841 2.841", "Ge -0.017 2.840 -2.840", "Ge -2.840 -0.017 2.841", "Ge 2.841 2.841 0.017", "Ge 2.841 0.017 2.841", "Ge -2.840 2.840 -0.017", "Ge 0.017 2.840 2.841", "Ge 0.017 -2.841 -2.840", "Ge 2.841 -0.017 -2.840", "Ge 2.841 -2.841 -0.017", "Ge -2.840 0.017 -2.840", "Ge -2.840 -2.841 0.017"]}, "lattice_strain": {"method": "r²SCAN in VASP 6.6.1 (our patched build): the doped cell's stress, less the undoped cell's and corrected for the plane waves' cutoff and the forces left on its atoms, over the host's stiffness. This is the strain that would free the cell, to first order, averaged over the dopant's orientations. It includes the free carriers' own effect. The bands below are at the undoped lattice, and the gap's further change is the undoped host's under this strain, in r²SCAN.", "known_error": "Against measured lattices, for 17 dopants in Si, Ge, diamond, GaAs, GaSb and two oxides, the median error in the strain over the dopants' density was 0.25 Å³, or 9%, with every sign right, which passed our check. In those oxides, Nb's in SrTiO₃ was 1% too large, and Sn's in In₂O₃ 37% too small. It has no layered host. ", "mean_linear_strain_percent": 0.289, "linear_strain_over_the_dopants'_density_ang3": 2.11, "gap's_further_change_eV": -0.029}, "bands": {"method": "Each method is a self-consistent run in VASP 6.6.1 (our patched build) on the structure above, with a Gaussian smearing of 0.08 eV and no spin–orbit coupling. Our own script unfolds its orbitals by projecting them on the host's Bloch states. A doped cell's band edge is where most of the weight of the host's edge state has gone, so the dopant's own states may lie in the gap beyond it. Where the dopant splits degenerate states, an edge or valley is the mean of those that fold onto one k-point of the cell. Changes are from the same cell with no dopant, and an edge's own shift is against the mean potential at the cores of the host's atoms beyond the dopant's neighbours. A share on an atom is that of the weight within all the atoms' spheres. Carriers count as free where over half of their orbital (or 35%, if that gives a whole number of them) lies on the host's few states nearest the edge, or nearly all on its nearest dozen, and the edge itself holds some. Two filled orbitals that share one such state evenly count as one. The plane waves reach 330 eV, with the PAW files Ge_GW and S_GW. Levels are from the doped cell's valence edge, and their ranges are over the k-points that were run. The dopant's own are the states with over a quarter of their weight on it, within the energies that were looked at. For these levels, an edge that isn't well defined is taken as the undoped cell's, aligned by the potential at the cores, or, in a cell with no free carriers or partly filled band, as its lowest empty level, if that is higher.", "known_error": "Which of a dopant's carriers are bound, and its own levels, weren't checked against measurements, and one dopant in a cell can't be a mixture of charge states. Mo on 6.25% of In₂O₃'s In sites has no free electrons here in HSE06, though measured Mo-doped films have 2 to 5×10²⁰ cm⁻³. In our tests on F in ZnO and Al in Si, a cutoff of 620 eV with finer grids moved the meta-GGAs' change of gap, Fermi level and mass by at most 1%. For Al in 54 atoms of Si, a finer k-mesh moved HSE06's by 3%, 1% and under 1%. The array's shape matters. For 147 dopants in two shapes of cell, scaled to one concentration, r²SCAN's change of gap differed by a median of 0.012 eV (28% of it), and for one in ten by over 0.04 eV, or more than its own size.", "HSE06, a screened hybrid": {"k_mesh": "2×2×2, shifted off Γ", "spin": "It was run without spin.", "outcome": "The dopant mixes so strongly with the host's conduction band that its electrons are neither clearly free nor clearly bound, so they are given no number, Fermi level or mass.", "undoped_gap_eV": 0.733, "conduction_edge": {"note": "It isn't well defined, since the dopant spreads its weight over levels that lie well apart.", "split_between": [{"shift_eV": -0.891, "weight_percent": 20}, {"shift_eV": -0.067, "weight_percent": 72}]}, "valence_edge": {"shift_eV": -0.202, "weight_kept_percent": 91, "on_the_dopant_percent": 2.9}, "gap_between_the_cell's_filled_and_empty_bands_at_the_k_points_run_eV": -0.199, "next_valleys": [{"band": "conduction", "at": "Γ", "from_the_edge_when_undoped_eV": -0.047, "change_eV": null}, {"band": "conduction", "at": "0.81 of the way from Γ to X", "from_the_edge_when_undoped_eV": 0.323, "change_eV": null}], "impurity_bands_in_the_gap": [{"range_at_its_few_k_points_eV": [0.04, 1.07], "on_the_dopant_percent": 11, "on_its_neighbours_percent": 38, "can_hold_electrons": 2}], "energies_looked_at_eV": [-1.1, 2.8], "notes": ["The cell's own gap is negative, as its filled and empty bands overlap.", "Its k-mesh is too coarse to give a wide band's mean level or filling, and may part one such band into several entries.", "In this method the undoped conduction band has another state 0.03 eV further into the gap than the edge that is followed, and so a narrower gap than is given."]}, "r²SCAN, a meta-GGA": {"k_mesh": "6×6×6, shifted off Γ", "spin": "It was started with a moment, and lost it.", "outcome": "The dopant mixes so strongly with the host's conduction band that its electrons are neither clearly free nor clearly bound, so they are given no number, Fermi level or mass.", "undoped_gap_eV": 0.448, "conduction_edge": {"note": "It isn't well defined, since the dopant spreads its weight over levels that lie well apart.", "split_between": [{"shift_eV": -0.784, "weight_percent": 20}, {"shift_eV": -0.071, "weight_percent": 72}]}, "valence_edge": {"shift_eV": -0.216, "weight_kept_percent": 90, "on_the_dopant_percent": 3.2}, "next_valleys": [{"band": "conduction", "at": "Γ", "from_the_edge_when_undoped_eV": -0.062, "change_eV": null}, {"band": "conduction", "at": "0.81 of the way from Γ to X", "from_the_edge_when_undoped_eV": 0.346, "change_eV": null}], "notes": ["In this method the undoped conduction band has another state 0.06 eV further into the gap than the edge that is followed, and so a narrower gap than is given."]}, "TASK, a meta-GGA made for band gaps": {"k_mesh": "6×6×6, shifted off Γ", "spin": "It was started with a moment, and lost it.", "outcome": "The dopant mixes so strongly with the host's conduction band that its electrons are neither clearly free nor clearly bound, so they are given no number, Fermi level or mass.", "undoped_gap_eV": 0.785, "conduction_edge": {"note": "It isn't well defined, since the dopant spreads its weight over levels that lie well apart.", "split_between": [{"shift_eV": -0.853, "weight_percent": 20}, {"shift_eV": -0.092, "weight_percent": 71}]}, "valence_edge": {"shift_eV": -0.231, "weight_kept_percent": 90, "on_the_dopant_percent": 3.2}, "gap_between_the_cell's_filled_and_empty_bands_at_the_k_points_run_eV": -0.268, "next_valleys": [{"band": "conduction", "at": "Γ", "from_the_edge_when_undoped_eV": -0.077, "change_eV": null}, {"band": "conduction", "at": "0.81 of the way from Γ to X", "from_the_edge_when_undoped_eV": 0.439, "change_eV": null}], "impurity_bands_in_the_gap": [{"mean_eV": 0.91, "range_eV": [0.16, 1.19], "filled_percent": 93, "on_the_dopant_percent": 13, "on_its_neighbours_percent": 39, "can_hold_electrons": 2}], "energies_looked_at_eV": [-0.8, 2.8], "notes": ["The cell's own gap is negative, as its filled and empty bands overlap.", "In this method the undoped conduction band has another state 0.08 eV further into the gap than the edge that is followed, and so a narrower gap than is given."]}, "LAK, a meta-GGA made for gaps and bonding": {"k_mesh": "6×6×6, shifted off Γ", "spin": "It was started with a moment, and lost it.", "outcome": "The dopant mixes so strongly with the host's conduction band that its electrons are neither clearly free nor clearly bound, so they are given no number, Fermi level or mass.", "undoped_gap_eV": 0.754, "conduction_edge": {"note": "It isn't well defined, since the dopant spreads its weight over levels that lie well apart.", "split_between": [{"shift_eV": -0.836, "weight_percent": 20}, {"shift_eV": -0.082, "weight_percent": 71}]}, "valence_edge": {"shift_eV": -0.207, "weight_kept_percent": 91, "on_the_dopant_percent": 3.0}, "gap_between_the_cell's_filled_and_empty_bands_at_the_k_points_run_eV": -0.198, "next_valleys": [{"band": "conduction", "at": "Γ", "from_the_edge_when_undoped_eV": 0.032, "change_eV": null}, {"band": "conduction", "at": "0.81 of the way from Γ to X", "from_the_edge_when_undoped_eV": 0.301, "change_eV": null}], "impurity_bands_in_the_gap": [{"mean_eV": 0.82, "range_eV": [0.13, 1.08], "filled_percent": 95, "on_the_dopant_percent": 12, "on_its_neighbours_percent": 40, "can_hold_electrons": 2}], "energies_looked_at_eV": [-1.1, 2.7], "notes": ["The cell's own gap is negative, as its filled and empty bands overlap."]}}, "run_times": ["PBEsol relaxation of a doped cell in VASP, 6 runs (64 atoms): 195 to 356 s each on 8 vCPUs (AMD EPYC).", "r²SCAN relaxation of a doped cell in VASP, 2 runs (64 atoms): 558 to 688 s each on 16 vCPUs (AMD EPYC).", "r²SCAN relaxation of a doped cell in VASP (64 atoms): 448 s on 32 vCPUs (Intel Xeon).", "r²SCAN relaxation of a doped cell in VASP, 2 runs (32 atoms): 107 to 272 s each on 8 vCPUs (AMD EPYC, Intel Xeon).", "r²SCAN bands of the doped cell in VASP, 2 runs (32 atoms): 195 to 714 s each on 16 vCPUs (Intel Xeon).", "r²SCAN stress of the doped cell in VASP (32 atoms): 313 s on 16 vCPUs (Intel Xeon).", "r²SCAN stress of the undoped cell in VASP (32 atoms): 370 s on 8 vCPUs (AMD EPYC).", "r²SCAN bands of the undoped cell in VASP (32 atoms): 208 s on 16 vCPUs (AMD EPYC).", "r²SCAN bands of the undoped cell with carriers in a uniform background in VASP (32 atoms): 362 s on 16 vCPUs (Intel Xeon).", "TASK bands of the doped cell in VASP (32 atoms): 553 s on 16 vCPUs (AMD EPYC).", "TASK bands of the undoped cell in VASP (32 atoms): 300 s on 16 vCPUs (AMD EPYC).", "TASK bands of the undoped cell with carriers in a uniform background in VASP (32 atoms): 271 s on 16 vCPUs (AMD EPYC).", "LAK bands of the doped cell in VASP (32 atoms): 356 s on 16 vCPUs (AMD EPYC).", "LAK bands of the undoped cell in VASP (32 atoms): 331 s on 16 vCPUs (Intel Xeon).", "LAK bands of the undoped cell with carriers in a uniform background in VASP (32 atoms): 271 s on 16 vCPUs (AMD EPYC).", "HSE06 bands of the doped cell in VASP (32 atoms): 458 s on 16 vCPUs (Intel Xeon).", "HSE06 bands of the undoped cell in VASP (32 atoms): 538 s on 16 vCPUs (Intel Xeon).", "HSE06 bands of the undoped cell with carriers in a uniform background in VASP (32 atoms): 745 s on 16 vCPUs (AMD EPYC)."]}